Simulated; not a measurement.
{"formula": "Sc3Zn3N", "space_group": "Fd-3m", "property": "plasma frequency and Fermi velocity", "method": {"name": "r²SCAN", "program": "The DFT code and BoltzTraP2 26.3.1", "known_error": "In our tests on 28 metals, its plasma frequencies missed the measured ones by 13% in the median and were mostly too high, most of all in the magnets Fe and FeSn, at 1.7 and 2.6 times the measured."}, "notes": ["BoltzTraP2 interpolated the bands from 56 irreducible k-points. The sums over the Fermi surface are at 300 K, without spin–orbit coupling. The plasma frequency is Drude's, unscreened. All electrons are taken to have one mean free path λ, which isn't calculated. Correlations that make electrons heavier are left out."], "structure": {"origin_choice": 2, "cell": {"a": 11.995}, "sites": [["Sc", "48f", 0.4385, 0.125, 0.125], ["Zn", "16c", 0, 0, 0], ["Zn", "32e", 0.2047, 0.2047, 0.2047], ["N", "16d", 0.5, 0.5, 0.5]], "relaxed_in": "r²SCAN", "starting_structure": "a calculated one from the Alexandria database"}, "values": {"plasma_frequency_eV": 1.63, "rms_fermi_velocity_1e5_m_per_s": 2.0, "resistivity_times_mean_free_path_1e-16_ohm_m2": 40.9}, "ground_state": {"method": "r²SCAN", "program": "dft", "energy_above_hull_meV_per_atom": 0, "magnetic_order": "none"}, "notes_on_the_results": {"notes": ["On their own k-mesh, these sums have 0.39 states per eV and atom at the Fermi level."]}, "run_times": {"this_property": ["r²SCAN single point with band energies, 5 runs (28 atoms, 5×5×5 k-mesh): from 8 s (bands at 16 k-points) to 64 s (bands at 320 k-points) on 16 vCPUs (AMD EPYC), summing to 2.8 min.", "BoltzTraP2, band interpolation and Boltzmann transport, 3 runs (28 atoms, 9 bands): from 3 s (16 irreducible k-points) to 4 s (56 irreducible k-points) on 4 vCPUs (AMD EPYC), summing to 11 s.", "Together these used 46 vCPU-minutes."]}}